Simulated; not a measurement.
{"formula": "Ba10Bi7Sb3O30", "space_group": "P-1", "property": "point defect", "of": {"defect": "interstitial H"}, "method": {"name": "r²SCAN supercell at one k-point, searched from several starting structures in PBEsol, relaxed in VASP, given its energies by single points in our DFT code, corrected for its size, and set against HSE06's band edges", "program": "VASP 6.6.1 for the supercells' structures, with our DFT code for their energies, our DFT code for the band edges and the permittivity, and pydefect 0.10.1 for the correction", "known_error": "This sort of defect wasn't checked systematically, but donors' levels deeper than 0.1 eV were 0.4 eV from measured ones on average, and anion vacancies' 0.6 eV; formation energies were 0.5 eV off for Schottky and Frenkel pairs, nearly all in halides, and a like calculation of neutral oxygen vacancies was 0.8 eV off. All those tests but the oxygen vacancies' had VASP's energies for the supercells, and not our DFT code's. The cells weren't relaxed again in our DFT code, which would usually change the energies only slightly."}, "notes": ["Charges from +1 to −1 were calculated, in a supercell of 100 atoms whose images lie 10.5 Å apart. There, at one mean-value k-point, away from Γ, VASP relaxed 13 defect structures with PBEsol, and then, with r²SCAN, the best at each charge that the defect held. A relaxation stops, often at its first step in the second functional, once it is predicted to gain under 4 meV more in the first or 8 meV in the second, and that gain is counted. One that runs out of steps may have up to 50 meV left. The size correction (after Kumagai and Oba) uses a static permittivity of 29 to 35 by axis.", "H₂ and O₂ are taken as no richer than at 1000 K and 1 bar, and all else is at 0 K. Steam and hydrogen's other gaseous compounds are counted only as solids at 0 K, so in a crystal that hydrogen reduces easily the true formation energy is higher.", "Only its likeliest places were calculated, so a lower one may have been missed. Only the nearest neighbours are listed, so longer bonds may be left out."], "caution": "Some of these results are doubtful; see the notes after them.", "structure": {"cell": {"a": 6.1, "b": 10.535, "c": 13.719, "alpha": 74.85, "beta": 76.59, "gamma": 73.22}, "sites": [["Ba", "2i", 0.0001, 0.25, 0.7437], ["Ba", "2i", 0.204, 0.1497, 0.4513], ["Ba", "2i", 0.2004, 0.6545, 0.945], ["Ba", "2i", 0.3946, 0.0508, 0.1533], ["Ba", "2i", 0.4054, 0.553, 0.6477], ["Bi", "1a", 0, 0, 0], ["Bi", "2i", 0.1951, 0.3995, 0.2023], ["Bi", "2i", 0.3973, 0.8006, 0.4022], ["Bi", "2i", 0.399, 0.3007, 0.8996], ["Sb", "1g", 0, 0.5, 0.5], ["Sb", "2i", 0.1989, 0.9017, 0.6993], ["O", "2i", -0.0101, 0.7774, 0.7216], ["O", "2i", 0.0548, 0.9415, 0.352], ["O", "2i", 0.0799, 0.9306, 0.8433], ["O", "2i", 0.118, 0.4745, 0.3561], ["O", "2i", 0.1486, 0.4739, 0.8412], ["O", "2i", 0.1622, 0.1796, 0.9225], ["O", "2i", 0.1994, 0.6306, 0.4775], ["O", "2i", 0.2741, 0.3312, 0.0514], ["O", "2i", 0.2601, 0.3455, 0.548], ["O", "2i", 0.3183, 0.8732, 0.5558], ["O", "2i", 0.3493, 0.8711, 0.043], ["O", "2i", 0.3711, 0.5729, 0.1238], ["O", "2i", 0.4032, 0.03, 0.6754], ["O", "2i", 0.4523, 0.7458, 0.7496], ["O", "2i", 0.4759, 0.7319, 0.2515]], "relaxed_in": "r²SCAN", "starting_structure": "a guess, made by putting other elements into another crystal's structure, and relaxing or resizing it with learned potentials"}, "values": {"host_band_gap_eV": 1.45, "stable_charges": [1, -1], "further_charges_may_be_stable": true, "transition_levels": [{"charges": "+1/-1", "above_valence_band_eV": 0.94, "below_conduction_band_eV": 0.51}], "formation_energy_with_fermi_level_at_valence_band_top_eV": {"+1": 0.26, "-1": 2.14}, "formation_energy_with_fermi_level_in_mid_gap_eV": 0.99, "growth_for_these_energies": {"favours_the_defect": "most", "chemical_potentials_from_elements_at_0_K_eV": {"H": -1.28}, "in_equilibrium_with": ["solid BaBiO₃ from the Materials Project", "solid BaBi₂O₄ (structure by analogy)", "solid Ba(OH)₂ from the Materials Project"]}}, "ground_state": {"method": "r²SCAN", "program": "our DFT code", "energy_above_hull_meV_per_atom": 2, "magnetic_order": "none"}, "notes_on_the_results": {"notes": ["Aligned by the mean electrostatic potential, HSE06's valence-band top lies 0.37 eV below r²SCAN's, and its conduction-band bottom 0.11 eV above r²SCAN's, whose gap is 0.97 eV with the supercell's settings. These values leave out spin–orbit coupling, which narrows the ground state's gap by 0.10 eV. Unless it is said below, a deep level stays put while those edges move, so its depth changes by that edge's shift.", "The formation energies and levels are from single points in our DFT code with r²SCAN, at the same k-point, on the structures that VASP relaxed: the perfect cell's and the defect's at charges of +1, 0 and −1. The elements' energies are our DFT code's too, as the chemical potentials are. The structures, the spins, the orbitals that decide which states count and the trapped electron's binding are VASP's. So are r²SCAN's own gap and band edges above.", "The level (+1/−1) is where those two charges cross, but the charge 0 may be stable between them, since not every starting structure settled in the search for a distortion that traps its electron. The charge of −1 may not be stable at all, since the state at a charge of 0 may lie lower.", "At a charge of +1, it has 1 O at 1.01 Å. At a charge of −1, it has 1 O at 1.00 Å, and one O atom has moved 0.9 Å towards it.", "These energies put the crystal 2 meV per atom above its competing phases of other formulas, which is within the functional's error, so it is taken as level with them, which narrows the chemical potentials' range or fixes them. From H₂ gas at 1000 K and 1 bar, whatever else that would form, H⁺ costs −0.31 eV with the Fermi level at the valence-band top.", "Not every starting structure settled in the search for a distortion that traps an electron at a charge of +1, so a lower state at a charge of 0 may have been missed.", "These further numbers aren't settled. A state at a charge of 0 isn't counted, since a carrier might trap itself more deeply. If it is counted, then by r²SCAN's own states, at +1, 0 and −1, the metastable (+1/0) lies 0.36 eV below the conduction-band bottom. At a charge of 0 the search for a trapped electron found one that is bound by 0.16 eV, but only 16% of it lies on its leading atom. The distortion that traps the electron costs 0.18 eV, so that its light would peak at 1.11 eV.", "H is bonded at −1 as it is at +1, so it isn't a hydride there, and the two electrons are on the host.", "The remaining notes are on the crystal's structure and ground state.", "At its size, the gap in r²SCAN is typically 20 to 40% too narrow, by our tests, and can be under half the real one."]}, "run_times": {"this_property": ["Our DFT code, r²SCAN single point (50 atoms, 16 k-points): 26 s on 16 vCPUs (Intel Xeon).", "Our DFT code, HSE06 single point with band energies (50 atoms, 8 k-points, bands at 6 k-points): 12 min on 32 vCPUs (Intel Xeon).", "Our DFT code, r²SCAN single point with band energies (50 atoms, 30 k-points, bands at 4 k-points): 21 s on 16 vCPUs (AMD EPYC).", "Our DFT code, r²SCAN DFPT Γ-point phonons, permittivity and Born charges with their ground state (50 atoms, 30 k-points, further k-points of its own for the field's response): 12 min on 16 vCPUs (AMD EPYC).", "pydefect, finite-size charge corrections, 19 runs: 2 to 3 s each on 4 vCPUs, summing to 45 s.", "Our DFT code, r²SCAN single point, 4 runs (1 k-point): from 39 s (100 atoms) to 3.4 min (101 atoms, spin-polarised) on 4 vCPUs (Intel Xeon), summing to 6.7 min.", "Its runs, timed or not, include those on the perfect crystal, and any on an element, but not those behind its hull of competing phases."]}}